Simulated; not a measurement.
{"formula": "BaLu2O4", "space_group": "Pnma", "property": "shifts of the vibrations at Γ with pressure", "method": {"name": "harmonic modes at Γ, from force constants by perturbation theory in r²SCAN, in cells with 2% less and more volume, with the shape and atoms relaxed", "program": "The DFT code, with our own scripts for the modes and their slopes", "known_error": "In our tests on 14 insulators without moments, half of 62 measured slopes, all under 10 cm⁻¹ per GPa, were met within 0.4, and nine in ten within 1.1."}, "notes": ["A Grüneisen parameter is −d ln ν/d ln V, and a slope is that times the frequency over the bulk modulus, both at zero pressure and 0 K.", "In our tests, two codes' Grüneisen parameters differed by up to 0.15 for lines above 170 cm⁻¹, and mostly by up to 0.4 for those from 90 to 150, and none under 90 was compared. For a line near 90 cm⁻¹ that pressure softens fast, they were −5.9 and −4.4.", "Polar modes are taken at their transverse frequencies.", "The remaining notes are on the crystal's structure and ground state.", "The gap in r²SCAN is typically 20 to 30% too narrow, by our tests."], "caution": "The crystal's structure or ground state is in some doubt; see the notes after the results.", "structure": {"cell": {"a": 10.299, "b": 3.379, "c": 11.93}, "sites": [["Ba", "4c", 0.2463, 0.25, 0.1499], ["Lu", "4c", 0.0724, 0.25, 0.3897], ["Lu", "4c", 0.0782, 0.25, 0.8921], ["O", "4c", 0.07, 0.25, 0.5738], ["O", "4c", 0.2908, 0.25, 0.8461], ["O", "4c", 0.3866, 0.25, 0.5179], ["O", "4c", 0.4804, 0.25, 0.2825]], "relaxed_in": "r²SCAN", "starting_structure": "a calculated one from the Materials Project"}, "values": {"highest_mode_slope_cm-1_per_GPa": 5.3, "highest_mode_gruneisen_parameter": 1.23, "least_gruneisen_parameter_of_modes_from_50_cm-1": 0.3, "modes": [{"frequency_cm-1": 51, "symmetry": "Au", "allowed_in": "neither Raman nor infrared", "gruneisen_parameter": 2.1, "slope_cm-1_per_GPa": 0.8, "kinetic_energy_and_motion": "Lu 66%, Ba 29%"}, {"frequency_cm-1": 65, "symmetry": "Au", "allowed_in": "neither Raman nor infrared", "gruneisen_parameter": 1.4, "slope_cm-1_per_GPa": 0.7, "kinetic_energy_and_motion": "Lu 84%"}, {"frequency_cm-1": 67, "symmetry": "B1g", "allowed_in": "Raman", "gruneisen_parameter": 3.3, "slope_cm-1_per_GPa": 1.6, "kinetic_energy_and_motion": "Ba 86%"}, {"frequency_cm-1": 68, "symmetry": "B1u", "allowed_in": "infrared", "gruneisen_parameter": 2.0, "slope_cm-1_per_GPa": 1.0, "kinetic_energy_and_motion": "Lu 56%, Ba 37%"}, {"frequency_cm-1": 69, "symmetry": "B2u", "allowed_in": "infrared", "gruneisen_parameter": 2.6, "slope_cm-1_per_GPa": 1.3, "kinetic_energy_and_motion": "Lu 64%, Ba 34%"}, {"frequency_cm-1": 71, "symmetry": "Ag", "allowed_in": "Raman", "gruneisen_parameter": 0.3, "slope_cm-1_per_GPa": 0.2, "kinetic_energy_and_motion": "Lu 69%, Ba 24%"}, {"frequency_cm-1": 72, "symmetry": "B3u", "allowed_in": "infrared", "gruneisen_parameter": 0.9, "slope_cm-1_per_GPa": 0.5, "kinetic_energy_and_motion": "Lu 55%, Ba 36%"}, {"frequency_cm-1": 72, "symmetry": "B3g", "allowed_in": "Raman", "gruneisen_parameter": 2.8, "slope_cm-1_per_GPa": 1.5, "kinetic_energy_and_motion": "Ba 99%"}, {"frequency_cm-1": 77, "symmetry": "B1g", "allowed_in": "Raman", "gruneisen_parameter": 1.4, "slope_cm-1_per_GPa": 0.8, "kinetic_energy_and_motion": "Lu 96%"}, {"frequency_cm-1": 78, "symmetry": "Au", "allowed_in": "neither Raman nor infrared", "gruneisen_parameter": 2.5, "slope_cm-1_per_GPa": 1.4, "kinetic_energy_and_motion": "Ba 61%, Lu 38%"}, {"frequency_cm-1": 80, "symmetry": "B3u", "allowed_in": "infrared", "gruneisen_parameter": 0.7, "slope_cm-1_per_GPa": 0.4, "kinetic_energy_and_motion": "Lu 85%"}, {"frequency_cm-1": 82, "symmetry": "B3g", "allowed_in": "Raman", "gruneisen_parameter": 1.4, "slope_cm-1_per_GPa": 0.8, "kinetic_energy_and_motion": "Lu 97%"}, {"frequency_cm-1": 85, "symmetry": "B2u", "allowed_in": "infrared", "gruneisen_parameter": 1.9, "slope_cm-1_per_GPa": 1.2, "kinetic_energy_and_motion": "Lu 60%, Ba 39%"}, {"frequency_cm-1": 91, "symmetry": "B3g", "allowed_in": "Raman", "gruneisen_parameter": 1.5, "slope_cm-1_per_GPa": 1.0, "kinetic_energy_and_motion": "Lu 98%"}, {"frequency_cm-1": 93, "symmetry": "Ag", "allowed_in": "Raman", "gruneisen_parameter": 1.8, "slope_cm-1_per_GPa": 1.3, "kinetic_energy_and_motion": "Ba 74%, Lu 25%"}, {"frequency_cm-1": 93, "symmetry": "B2g", "allowed_in": "Raman", "gruneisen_parameter": 1.2, "slope_cm-1_per_GPa": 0.8, "kinetic_energy_and_motion": "Lu 65%, Ba 33%"}, {"frequency_cm-1": 96, "symmetry": "B1u", "allowed_in": "infrared", "gruneisen_parameter": 0.9, "slope_cm-1_per_GPa": 0.7, "kinetic_energy_and_motion": "Lu 87%"}, {"frequency_cm-1": 98, "symmetry": "B1g", "allowed_in": "Raman", "gruneisen_parameter": 1.3, "slope_cm-1_per_GPa": 0.9, "kinetic_energy_and_motion": "Lu 85%"}, {"frequency_cm-1": 101, "symmetry": "B2g", "allowed_in": "Raman", "gruneisen_parameter": 1.2, "slope_cm-1_per_GPa": 0.9, "kinetic_energy_and_motion": "Lu 57%, Ba 40%"}, {"frequency_cm-1": 115, "symmetry": "Ag", "allowed_in": "Raman", "gruneisen_parameter": 1.4, "slope_cm-1_per_GPa": 1.2, "kinetic_energy_and_motion": "Lu 52%, Ba 46%"}, {"frequency_cm-1": 119, "symmetry": "B3u", "allowed_in": "infrared", "gruneisen_parameter": 2.3, "slope_cm-1_per_GPa": 2.0, "kinetic_energy_and_motion": "Lu 61%, Ba 30%"}, {"frequency_cm-1": 123, "symmetry": "B1u", "allowed_in": "infrared", "gruneisen_parameter": 1.8, "slope_cm-1_per_GPa": 1.6, "kinetic_energy_and_motion": "Lu 72%, Ba 18%"}, {"frequency_cm-1": 129, "symmetry": "B2g", "allowed_in": "Raman", "gruneisen_parameter": 1.5, "slope_cm-1_per_GPa": 1.4, "kinetic_energy_and_motion": "Ba 44%, Lu 43%"}, {"frequency_cm-1": 142, "symmetry": "B1u", "allowed_in": "infrared", "gruneisen_parameter": 2.2, "slope_cm-1_per_GPa": 2.3, "kinetic_energy_and_motion": "Ba 56%, Lu 37%"}, {"frequency_cm-1": 149, "symmetry": "Ag", "allowed_in": "Raman", "gruneisen_parameter": 1.7, "slope_cm-1_per_GPa": 1.9, "kinetic_energy_and_motion": "Lu 94%"}, {"frequency_cm-1": 155, "symmetry": "B3u", "allowed_in": "infrared", "gruneisen_parameter": 2.2, "slope_cm-1_per_GPa": 2.5, "kinetic_energy_and_motion": "Ba 68%, Lu 25%"}, {"frequency_cm-1": 162, "symmetry": "B2g", "allowed_in": "Raman", "gruneisen_parameter": 1.6, "slope_cm-1_per_GPa": 1.9, "kinetic_energy_and_motion": "Ba 54%, Lu 41%"}, {"frequency_cm-1": 165, "symmetry": "B2g", "allowed_in": "Raman", "gruneisen_parameter": 1.4, "slope_cm-1_per_GPa": 1.8, "kinetic_energy_and_motion": "Lu 79%, Ba 15%"}, {"frequency_cm-1": 170, "symmetry": "B3u", "allowed_in": "infrared", "gruneisen_parameter": 1.49, "slope_cm-1_per_GPa": 1.9, "kinetic_energy_and_motion": "Lu 59%, Ba 33%"}, {"frequency_cm-1": 175, "symmetry": "Ag", "allowed_in": "Raman", "gruneisen_parameter": 1.69, "slope_cm-1_per_GPa": 2.2, "kinetic_energy_and_motion": "Lu 61%, Ba 24%"}, {"frequency_cm-1": 178, "symmetry": "B1u", "allowed_in": "infrared", "gruneisen_parameter": 1.84, "slope_cm-1_per_GPa": 2.4, "kinetic_energy_and_motion": "Ba 54%, Lu 39%"}, {"frequency_cm-1": 181, "symmetry": "B2g", "allowed_in": "Raman", "gruneisen_parameter": 1.04, "slope_cm-1_per_GPa": 1.4, "kinetic_energy_and_motion": "Lu 89%"}, {"frequency_cm-1": 184, "symmetry": "Ag", "allowed_in": "Raman", "gruneisen_parameter": 1.72, "slope_cm-1_per_GPa": 2.4, "kinetic_energy_and_motion": "Lu 59%, Ba 21%, O 20%"}, {"frequency_cm-1": 226, "symmetry": "B2g", "allowed_in": "Raman", "gruneisen_parameter": 1.29, "slope_cm-1_per_GPa": 2.2, "kinetic_energy_and_motion": "O 88%"}, {"frequency_cm-1": 226, "symmetry": "B1u", "allowed_in": "infrared", "gruneisen_parameter": 1.43, "slope_cm-1_per_GPa": 2.4, "kinetic_energy_and_motion": "O 93%"}, {"frequency_cm-1": 244, "symmetry": "B3u", "allowed_in": "infrared", "gruneisen_parameter": 1.24, "slope_cm-1_per_GPa": 2.2, "kinetic_energy_and_motion": "O 84%, Lu 15%"}, {"frequency_cm-1": 249, "symmetry": "Ag", "allowed_in": "Raman", "gruneisen_parameter": 1.09, "slope_cm-1_per_GPa": 2.0, "kinetic_energy_and_motion": "O 82%, Lu 16%"}, {"frequency_cm-1": 249, "symmetry": "B3u", "allowed_in": "infrared", "gruneisen_parameter": 1.64, "slope_cm-1_per_GPa": 3.0, "kinetic_energy_and_motion": "O 87%"}, {"frequency_cm-1": 253, "symmetry": "B2u", "allowed_in": "infrared", "gruneisen_parameter": 2.82, "slope_cm-1_per_GPa": 5.3, "kinetic_energy_and_motion": "O 88%; stretches Lu–O"}, {"frequency_cm-1": 268, "symmetry": "B1u", "allowed_in": "infrared", "gruneisen_parameter": 1.79, "slope_cm-1_per_GPa": 3.6, "kinetic_energy_and_motion": "O 86%"}, {"frequency_cm-1": 270, "symmetry": "Au", "allowed_in": "neither Raman nor infrared", "gruneisen_parameter": 2.5, "slope_cm-1_per_GPa": 5.0, "kinetic_energy_and_motion": "O 94%; stretches Lu–O"}, {"frequency_cm-1": 276, "symmetry": "Ag", "allowed_in": "Raman", "gruneisen_parameter": 0.88, "slope_cm-1_per_GPa": 1.8, "kinetic_energy_and_motion": "O 79%, Lu 18%"}, {"frequency_cm-1": 279, "symmetry": "Au", "allowed_in": "neither Raman nor infrared", "gruneisen_parameter": 2.5, "slope_cm-1_per_GPa": 5.2, "kinetic_energy_and_motion": "O 94%; stretches Lu–O"}, {"frequency_cm-1": 287, "symmetry": "B1u", "allowed_in": "infrared", "gruneisen_parameter": 1.6, "slope_cm-1_per_GPa": 3.4, "kinetic_energy_and_motion": "O 89%; stretches Lu–O"}, {"frequency_cm-1": 290, "symmetry": "B3u", "allowed_in": "infrared", "gruneisen_parameter": 1.76, "slope_cm-1_per_GPa": 3.8, "kinetic_energy_and_motion": "O 92%; stretches Lu–O"}, {"frequency_cm-1": 293, "symmetry": "B1g", "allowed_in": "Raman", "gruneisen_parameter": 2.35, "slope_cm-1_per_GPa": 5.1, "kinetic_energy_and_motion": "O 96%; stretches Lu–O"}, {"frequency_cm-1": 297, "symmetry": "B2u", "allowed_in": "infrared", "gruneisen_parameter": 2.22, "slope_cm-1_per_GPa": 4.9, "kinetic_energy_and_motion": "O 97%; stretches Lu–O"}, {"frequency_cm-1": 301, "symmetry": "B3g", "allowed_in": "Raman", "gruneisen_parameter": 2.37, "slope_cm-1_per_GPa": 5.3, "kinetic_energy_and_motion": "O 98%; stretches Lu–O"}, {"frequency_cm-1": 325, "symmetry": "B2g", "allowed_in": "Raman", "gruneisen_parameter": 1.57, "slope_cm-1_per_GPa": 3.8, "kinetic_energy_and_motion": "O 95%; stretches Lu–O"}, {"frequency_cm-1": 330, "symmetry": "B3g", "allowed_in": "Raman", "gruneisen_parameter": 1.61, "slope_cm-1_per_GPa": 4.0, "kinetic_energy_and_motion": "O 98%; stretches Lu–O"}, {"frequency_cm-1": 332, "symmetry": "B3u", "allowed_in": "infrared", "gruneisen_parameter": 1.57, "slope_cm-1_per_GPa": 3.9, "kinetic_energy_and_motion": "O 95%; stretches Lu–O"}, {"frequency_cm-1": 335, "symmetry": "Ag", "allowed_in": "Raman", "gruneisen_parameter": 1.72, "slope_cm-1_per_GPa": 4.3, "kinetic_energy_and_motion": "O 99%; stretches Lu–O"}, {"frequency_cm-1": 336, "symmetry": "B2g", "allowed_in": "Raman", "gruneisen_parameter": 1.77, "slope_cm-1_per_GPa": 4.4, "kinetic_energy_and_motion": "O 97%; stretches Lu–O"}, {"frequency_cm-1": 336, "symmetry": "B1g", "allowed_in": "Raman", "gruneisen_parameter": 1.66, "slope_cm-1_per_GPa": 4.2, "kinetic_energy_and_motion": "O 99%; stretches Lu–O"}, {"frequency_cm-1": 349, "symmetry": "B2u", "allowed_in": "infrared", "gruneisen_parameter": 1.87, "slope_cm-1_per_GPa": 4.8, "kinetic_energy_and_motion": "O 100%; stretches Lu–O"}, {"frequency_cm-1": 349, "symmetry": "Au", "allowed_in": "neither Raman nor infrared", "gruneisen_parameter": 1.87, "slope_cm-1_per_GPa": 4.8, "kinetic_energy_and_motion": "O 100%; stretches Lu–O"}, {"frequency_cm-1": 365, "symmetry": "Ag", "allowed_in": "Raman", "gruneisen_parameter": 1.62, "slope_cm-1_per_GPa": 4.4, "kinetic_energy_and_motion": "O 98%; stretches Lu–O"}, {"frequency_cm-1": 372, "symmetry": "B1u", "allowed_in": "infrared", "gruneisen_parameter": 1.46, "slope_cm-1_per_GPa": 4.0, "kinetic_energy_and_motion": "O 96%; stretches Lu–O"}, {"frequency_cm-1": 380, "symmetry": "B2u", "allowed_in": "infrared", "gruneisen_parameter": 1.58, "slope_cm-1_per_GPa": 4.5, "kinetic_energy_and_motion": "O 99%; stretches Lu–O"}, {"frequency_cm-1": 381, "symmetry": "B1u", "allowed_in": "infrared", "gruneisen_parameter": 1.61, "slope_cm-1_per_GPa": 4.6, "kinetic_energy_and_motion": "O 98%; stretches Lu–O"}, {"frequency_cm-1": 382, "symmetry": "Au", "allowed_in": "neither Raman nor infrared", "gruneisen_parameter": 1.57, "slope_cm-1_per_GPa": 4.4, "kinetic_energy_and_motion": "O 100%; stretches Lu–O"}, {"frequency_cm-1": 383, "symmetry": "B1g", "allowed_in": "Raman", "gruneisen_parameter": 1.46, "slope_cm-1_per_GPa": 4.2, "kinetic_energy_and_motion": "O 99%; stretches Lu–O"}, {"frequency_cm-1": 384, "symmetry": "B3g", "allowed_in": "Raman", "gruneisen_parameter": 1.48, "slope_cm-1_per_GPa": 4.2, "kinetic_energy_and_motion": "O 100%; stretches Lu–O"}, {"frequency_cm-1": 393, "symmetry": "B3g", "allowed_in": "Raman", "gruneisen_parameter": 1.4, "slope_cm-1_per_GPa": 4.1, "kinetic_energy_and_motion": "O 100%; stretches Lu–O"}, {"frequency_cm-1": 394, "symmetry": "B2g", "allowed_in": "Raman", "gruneisen_parameter": 0.81, "slope_cm-1_per_GPa": 2.4, "kinetic_energy_and_motion": "O 97%; stretches Lu–O"}, {"frequency_cm-1": 395, "symmetry": "B1g", "allowed_in": "Raman", "gruneisen_parameter": 1.42, "slope_cm-1_per_GPa": 4.2, "kinetic_energy_and_motion": "O 100%; stretches Lu–O"}, {"frequency_cm-1": 422, "symmetry": "Ag", "allowed_in": "Raman", "gruneisen_parameter": 1.15, "slope_cm-1_per_GPa": 3.6, "kinetic_energy_and_motion": "O 99%; stretches Lu–O"}, {"frequency_cm-1": 426, "symmetry": "B3u", "allowed_in": "infrared", "gruneisen_parameter": 1.68, "slope_cm-1_per_GPa": 5.3, "kinetic_energy_and_motion": "O 98%; stretches Lu–O"}, {"frequency_cm-1": 442, "symmetry": "B2g", "allowed_in": "Raman", "gruneisen_parameter": 0.97, "slope_cm-1_per_GPa": 3.2, "kinetic_energy_and_motion": "O 99%; stretches Lu–O"}, {"frequency_cm-1": 446, "symmetry": "Ag", "allowed_in": "Raman", "gruneisen_parameter": 1.17, "slope_cm-1_per_GPa": 3.9, "kinetic_energy_and_motion": "O 99%; stretches Lu–O"}, {"frequency_cm-1": 466, "symmetry": "B3u", "allowed_in": "infrared", "gruneisen_parameter": 1.01, "slope_cm-1_per_GPa": 3.5, "kinetic_energy_and_motion": "O 96%; stretches Lu–O"}, {"frequency_cm-1": 478, "symmetry": "B1u", "allowed_in": "infrared", "gruneisen_parameter": 0.93, "slope_cm-1_per_GPa": 3.3, "kinetic_energy_and_motion": "O 94%"}, {"frequency_cm-1": 492, "symmetry": "B2g", "allowed_in": "Raman", "gruneisen_parameter": 1.07, "slope_cm-1_per_GPa": 3.9, "kinetic_energy_and_motion": "O 97%; stretches Lu–O"}, {"frequency_cm-1": 500, "symmetry": "Ag", "allowed_in": "Raman", "gruneisen_parameter": 1.07, "slope_cm-1_per_GPa": 4.0, "kinetic_energy_and_motion": "O 100%; stretches Lu–O"}, {"frequency_cm-1": 546, "symmetry": "B1u", "allowed_in": "infrared", "gruneisen_parameter": 1.11, "slope_cm-1_per_GPa": 4.5, "kinetic_energy_and_motion": "O 98%; stretches Lu–O"}, {"frequency_cm-1": 546, "symmetry": "B3u", "allowed_in": "infrared", "gruneisen_parameter": 0.87, "slope_cm-1_per_GPa": 3.5, "kinetic_energy_and_motion": "O 93%; stretches Lu–O"}, {"frequency_cm-1": 551, "symmetry": "B2g", "allowed_in": "Raman", "gruneisen_parameter": 1.27, "slope_cm-1_per_GPa": 5.2, "kinetic_energy_and_motion": "O 97%; stretches Lu–O"}, {"frequency_cm-1": 574, "symmetry": "B3u", "allowed_in": "infrared", "gruneisen_parameter": 1.15, "slope_cm-1_per_GPa": 4.9, "kinetic_energy_and_motion": "O 100%; stretches Lu–O"}, {"frequency_cm-1": 575, "symmetry": "B2g", "allowed_in": "Raman", "gruneisen_parameter": 1.21, "slope_cm-1_per_GPa": 5.2, "kinetic_energy_and_motion": "O 97%; stretches Lu–O"}, {"frequency_cm-1": 575, "symmetry": "B1u", "allowed_in": "infrared", "gruneisen_parameter": 1.07, "slope_cm-1_per_GPa": 4.6, "kinetic_energy_and_motion": "O 98%; stretches Lu–O"}, {"frequency_cm-1": 581, "symmetry": "Ag", "allowed_in": "Raman", "gruneisen_parameter": 1.23, "slope_cm-1_per_GPa": 5.3, "kinetic_energy_and_motion": "O 99%; stretches Lu–O"}], "bulk_modulus_GPa": 135, "percent_change_of_axes_for_1_percent_of_volume": {"a": 0.39, "b": 0.28, "c": 0.33}}, "ground_state": {"method": "r²SCAN", "program": "dft", "energy_above_hull_meV_per_atom": 0, "magnetic_order": "none"}, "notes_on_the_results": {"notes": ["A separate calculation of its harmonic spectrum, by frozen waves, found no imaginary mode at its own wavevectors.", "The remaining notes are on the crystal's structure and ground state.", "Learned potentials relaxed some other structures of this formula and put them higher, and DFT didn't calculate them, so one may still be lower."]}, "run_times": {"this_property": ["r²SCAN relaxation in a fixed cell, 6 runs (28 atoms, 96 k-points): from 24 s (2 steps) to 42 s (5 steps) on 16 vCPUs (AMD EPYC), summing to 3.2 min.", "r²SCAN DFPT Γ-point phonons with their ground state, 3 runs (28 atoms, 24 k-points): 86 to 91 s each on 16 vCPUs (AMD EPYC), summing to 4.5 min.", "Together these used 2.0 vCPU-hours."]}}